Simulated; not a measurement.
{"formula": "Ca5As3F", "space_group": "I4/mcm", "property": "Seebeck coefficient against doping and temperature", "of": {"carriers": "electrons"}, "method": {"name": "Boltzmann equation at a constant relaxation time, on r²SCAN's bands with spin–orbit coupling", "program": "The DFT code and BoltzTraP2 26.3.1", "known_error": "In our only tests with gaps over 1 eV in r²SCAN, on three oxides and TiCoSb, whose gaps reach 2.2 eV, it fell short of all 14 measured coefficients, typically by a third."}, "notes": ["BoltzTraP2 interpolated the bands from 132 k-points that symmetry leaves distinct, and misses further points near the edges by about 1 meV.", "Each mass is that of one parabolic band with as many electrons and the same conductivity or Seebeck coefficient.", "The values without an axis are for grains of all orientations side by side.", "While one sign of carrier conducts, the coefficient depends on how the relaxation time changes with energy, and not on its length. The second set of values has scattering in proportion to the density of states, which in doped crystals missed measurements by more, nearly always falling short, and sometimes had the wrong sign.", "Doping only moves the Fermi level in the static crystal's bands, which is crude at 10²¹ per cm³. Phonon drag and polarons are left out, and whether the crystal can be so doped or so heated isn't calculated.", "The remaining notes are on the crystal's structure and ground state.", "The gap in r²SCAN is typically 20 to 30% too narrow, by our tests."], "caution": "Some of these results are doubtful; see the notes after them.", "values": {"net_doping_per_cm3": [1e+18, 1e+19, 1e+20, 1e+21], "seebeck_coefficient_microvolt_per_K": {"300 K": [-526, -330, -152, -46], "600 K": [-628, -430, -240, -87], "900 K": [-682, -488, -293, -119]}, "seebeck_coefficient_with_scattering_by_density_of_states_microvolt_per_K": {"300 K": [-473, -278, -102, -5], "600 K": [-557, -360, -169, -26], "900 K": [-602, -413, -218, -51]}, "seebeck_coefficient_by_axis_microvolt_per_K": {"a": {"300 K": [-527, -330, -152, -51], "600 K": [-631, -434, -244, -91], "900 K": [-685, -491, -297, -121]}, "c": {"300 K": [-524, -328, -150, -31], "600 K": [-620, -422, -231, -74], "900 K": [-675, -478, -283, -112]}}, "conductivity_over_relaxation_time_1e18_per_ohm_m_s": {"300 K": [0.043, 0.43, 4.3, 35], "600 K": [0.04, 0.4, 3.9, 31], "900 K": [0.035, 0.34, 3.4, 27]}, "conductivity_over_relaxation_time_by_axis_1e18_per_ohm_m_s": {"a": {"300 K": [0.046, 0.46, 4.6, 39], "600 K": [0.044, 0.44, 4.3, 35], "900 K": [0.038, 0.38, 3.7, 30]}, "c": {"300 K": [0.038, 0.38, 3.7, 27], "600 K": [0.034, 0.34, 3.3, 23], "900 K": [0.028, 0.28, 2.7, 20]}}, "undoped_seebeck_coefficient_microvolt_per_K": {"600 K": 86, "900 K": 54}, "undoped_seebeck_coefficient_with_scattering_by_density_of_states_microvolt_per_K": {"600 K": 658, "900 K": 410}, "undoped_seebeck_coefficient_by_axis_microvolt_per_K": {"a": {"600 K": 237, "900 K": 162}, "c": {"600 K": -634, "900 K": -508}}, "undoped_conductivity_over_relaxation_time_1e18_per_ohm_m_s": {"600 K": 2.4e-05, "900 K": 0.0029}, "undoped_conductivity_over_relaxation_time_by_axis_1e18_per_ohm_m_s": {"a": {"600 K": 2.9e-05, "900 K": 0.0037}, "c": {"600 K": 1.2e-05, "900 K": 0.0014}}, "undoped_carriers_of_each_sign_per_cm3": {"600 K": 270000000000000.0, "900 K": 3.8e+16}, "fermi_level_above_the_conduction_band_bottom_eV": {"300 K": [-0.09, -0.03, 0.05, 0.22], "600 K": [-0.24, -0.12, 0.01, 0.21], "900 K": [-0.43, -0.25, -0.06, 0.17]}, "conductivity_mass_in_electron_masses": {"300 K": [0.65, 0.65, 0.66, 0.81], "600 K": [0.7, 0.7, 0.71, 0.9], "900 K": [0.82, 0.82, 0.84, 1.1]}, "seebeck_mass_in_electron_masses": {"300 K": [1.3, 1.3, 1.3, 1.6], "600 K": [1.4, 1.4, 1.5, 1.5], "900 K": [1.5, 1.5, 1.5, 1.5]}, "highest_power_factor_over_relaxation_time_1e10_W_per_m_K2_s": {"300 K": 11, "600 K": 29, "900 K": 42}, "doping_at_that_power_factor_per_cm3": {"300 K": 4e+20, "600 K": 4e+20, "900 K": 5e+20}, "seebeck_coefficient_at_that_power_factor_microvolt_per_K": {"300 K": -84, "600 K": -142, "900 K": -167}, "with_a_coefficient_of_at_least_100_microvolt_per_K": {"highest_power_factor_over_relaxation_time_1e10_W_per_m_K2_s": {"300 K": 11}, "doping_at_that_power_factor_per_cm3": {"300 K": 3e+20}, "seebeck_coefficient_at_that_power_factor_microvolt_per_K": {"300 K": -101}}, "gap_of_these_bands_eV": 1.28}, "structure": {"cell": {"a": 8.008, "c": 13.416}, "sites": [["Ca", "4c", 0, 0, 0], ["Ca", "16l", 0.1514, 0.6514, 0.137], ["As", "4a", 0, 0, 0.25], ["As", "8h", 0.3437, 0.8437, 0], ["F", "4b", 0, 0.5, 0.25]], "relaxed_in": "r²SCAN", "starting_structure": "a guess, made by putting other elements into another crystal's structure, and relaxing or resizing it with learned potentials"}, "ground_state": {"method": "r²SCAN", "program": "dft", "energy_above_hull_meV_per_atom": 0, "magnetic_order": "none"}, "notes_on_the_results": {"notes": ["The bands have a gap of 1.28 eV, against a gap of 1.35 eV without spin–orbit coupling.", "Within 0.3 eV of their bottom, the conduction bands have minima at the zone-boundary point k = (0.5, 0.5, 0) (2 valleys), at Γ (one valley, 0.08 eV higher) and at the zone-boundary point k = (0, 0, 1) (one valley, 0.14 eV higher). Here k is in the reciprocal axes of the conventional cell. Valleys with a barrier of under 15 meV between them count as one.", "The undoped values hang on the gap, and the coefficient above all on the assumption that electrons and holes have the same relaxation time. At 600 and 900 K they hold only for a perfect crystal, since a real one's defects can outnumber so few carriers. At 600 K the coefficient can be tens of μV/K off, since the sums count no state over 18 kT from the Fermi level. At 300 K the gap is too wide for the sums to give them.", "The highest power factor is sought among the dopings of 10¹⁷ to 10²¹ per cm³ that give the coefficient the carriers' own sign, and leave the Fermi level within 0.5 eV of the gap. At 300 K its coefficient is under 100 μV/K in size, so the carriers' own conduction of heat would leave a poor thermoelectric."]}, "run_times": {"this_property": ["r²SCAN+SOC single point with band energies, 3 runs (18 atoms, 3×3×3 k-mesh): from 30 s (bands at 18 k-points) to 2.1 min (bands at 64 k-points) on 16 vCPUs (Intel Xeon), summing to 4.3 min.", "BoltzTraP2, band interpolation and Boltzmann transport (18 atoms, 14 bands, 132 irreducible k-points): 3 s on 4 vCPUs (AMD EPYC).", "BoltzTraP2, band interpolation and search for valleys (18 atoms, 14 bands, 132 irreducible k-points): 2 s on 4 vCPUs (AMD EPYC).", "Together these used 70 vCPU-minutes."]}}